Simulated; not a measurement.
{"formula": "Cs3Sr2PuO6", "space_group": "C2/m", "property": "magnetic ground state among collinear orders", "method": {"name": "r²SCAN", "program": "dft", "known_error": "On compounds of Ce, Yb and the actinides in our tests, it told rightly whether a magnet has a net moment or is an antiferromagnet in 29 of 41, and gave moments to 30 of 43 that have no magnetic order."}, "notes": ["The moments are spins alone, and a site's is that within a sphere whose radius is about 0.4 of its atom's shortest bond.", "A label such as O2 counts that element's sites, in the structure's order.", "The values with spin–orbit coupling rest on a further run, with no atom moved and the spins started along c. All the others leave it out. A small change in an actinide's spin doesn't show that the coupling matters little.", "A partly filled 5f shell has several states in r²SCAN, and a calculation can end in one that is up to 0.1 eV per atom above the lowest, with another gap and another ranking of the magnetic orders.", "The moments on plutonium are the spins alone, without the orbital moment, which opposes the spin and is usually as large or larger. The real moments on plutonium, and their order, may be quite different, or they may vanish.", "The fillings of the 5f orbitals in these states weren't compared, so some of the difference between them may not be a coupling of the spins.", "r²SCAN puts the filled 5f levels of plutonium too high and the empty ones too low, so the real gap may be much wider than r²SCAN's, as it was by 1.5 to 2 eV in our tests of three dioxides."], "caution": "Some of these results are doubtful; see the notes after them.", "structure": {"cell": {"a": 6.387, "b": 11.049, "c": 7.141, "beta": 107.12}, "sites": [["Cs", "2a", 0, 0, 0], ["Cs", "4g", 0, 0.3314, 0], ["Sr", "4h", 0, 0.1664, 0.5], ["Pu", "2d", 0, 0.5, 0.5], ["O", "4i", 0.2696, 0, 0.6749], ["O", "8j", 0.2006, 0.3564, 0.6702]], "relaxed_in": "r²SCAN", "starting_structure": "a calculated one from the Alexandria database"}, "values": {"magnetic_order": "antiferromagnetic", "kind_of_order_is_decided_in_this_method": true, "net_moment_μB_per_formula_unit": 0.0, "site_moments_μB": {"Pu": [2.79, -2.79], "O2": [0.03, -0.03]}, "with_spin_orbit": {"sizes_of_spin_moments_μB": {"Pu": 2.6}}, "without_it_on_the_same_k_points": {"sizes_of_spin_moments_μB": {"Pu": 2.79}}, "list_of_orders": [{"order": "the ground state's order (spins opposed in 2/3 of the Pu–Pu pairs at 6.38 Å and none at 7.14 Å)", "energy_meV_per_magnetic_atom": -91}, {"order": "spins opposed in 2/3 of the Pu–Pu pairs at 6.38 Å and all at 7.14 Å", "energy_meV_per_magnetic_atom": -91}, {"order": "parallel spins", "energy_meV_per_magnetic_atom": 0}, {"order": "spins opposed in none of the Pu–Pu pairs at 6.38 Å and all at 7.14 Å", "energy_meV_per_magnetic_atom": 0.1}]}, "ground_state": {"method": "r²SCAN", "program": "dft", "energy_above_hull_meV_per_atom": 0}, "notes_on_the_results": {"notes": ["By their coarse meshes of k-points, the list's energies can be several meV off.", "Spins are opposed in 2/3 of the Pu–Pu pairs at 6.38 Å and in none at 7.14 Å. The spins form alternating (110) layers, 5.3 Å apart. With its spins parallel, the net moment is 3.00 μB per formula unit, which counts the spin outside the spheres too.", "This is the lowest state found from seven collinear starts. The list's distances and energies, per Pu, are from rougher runs with fewer k-points, on the structure relaxed from parallel spins. With the full k-points, and relaxed only where that promised a gain, this state lies 91 meV per Pu below parallel spins. Relaxing this order promised next to no gain, so its structure is the one to which the parallel start relaxed. The list leaves out further states, from +0.2 up."]}}